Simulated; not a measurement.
{"formula": "NaAg(CO3)2", "space_group": "R-3", "property": "refractive index and optical absorption", "method": {"name": "r²SCAN by independent particles, moved to HSE06's gap, without excitons, local fields, phonons or spin–orbit coupling", "program": "dft", "known_error": "We have no test on magnets, and in our tests on 54 other crystals with direct gaps over 1.2 eV, it missed the refractive index measured below the gap by 3% on average."}, "notes": ["In a magnet one shift for all transitions is crude, and those within an ion's own shell, which colour many such crystals, are missing. Local fields, which are strong in a molecule or a molecular ion, would lower the index most along its bonds, and can halve the birefringence, though they hardly changed a carbonate's.", "The onsets share the error of HSE06's gap. We have no test on such magnets, and in our tests on 44 magnetic insulators of 3d metals HSE06 missed the measured gap by 0.7 eV on average.", "Coordinates of k are in the reciprocal axes of the conventional cell.", "The remaining notes are on the crystal's structure and ground state.", "r²SCAN can choose the wrong magnetic order, or give one to a crystal that really has none."], "caution": "The crystal's structure or ground state is in some doubt; see the notes after the results.", "structure": {"cell": {"a": 4.87, "c": 16.443}, "sites": [["Na", "3a", 0, 0, 0], ["Ag", "3b", 0, 0, 0.5], ["C", "6c", 0, 0, 0.2417], ["O", "18f", 0.0027, 0.2644, 0.243]], "relaxed_in": "r²SCAN", "starting_structure": "a calculated one from the Alexandria database"}, "values": {"refractive_index_at_long_wavelengths": 2.78, "electronic_permittivity": 7.75, "refractive_index_at_589_nm": 1.88, "refractive_index_at_589_nm_by_polarisation": {"across c": 2.16, "along c": 1.14}, "birefringence_at_long_wavelengths": 1.014, "birefringence_at_589_nm": 1.021, "abbe_number": null, "onset_of_direct_absorption_at_1_per_μm_eV": 1.34, "onset_above_band_gap_eV": 0.0, "onset_of_direct_absorption_at_10_per_μm_eV": 1.36, "direct_absorption_at_589_nm_per_μm": 61, "efficiency_of_an_ideal_solar_cell_0.5_μm_thick_by_direct_absorption_percent": 33.6}, "ground_state": {"method": "r²SCAN", "program": "dft", "energy_above_hull_meV_per_atom": 29, "magnetic_order": "ferromagnetic", "kind_of_order_is_decided_in_this_method": false}, "notes_on_the_results": {"notes": ["Every transition is moved up by 0.58 eV, which makes the least direct gap 1.34 eV, as in HSE06. That is also its band gap.", "The transition across r²SCAN's least direct gap, at the zone-boundary point k = (0, 0.5, 1), is weak: its Kane energy 2|p|²/m is 0.50 eV, as a mean over polarisations (0.74 across c and 0.00 along c). The first transition at that point whose mean Kane energy is 1 eV or more lies 2.25 eV higher. But absorption is strong just above that gap, so the transition across the least direct gap doesn't describe the edge.", "Some polarisation reaches 1 per μm at 1.34 eV, and at 1.75 eV all of them do, a spread of 0.42 eV. By axis, it is first reached at 1.34 eV across c and 1.75 eV along c.", "Up to 8 eV, the mean ε₂, smoothed by 0.1 eV, has 5 peaks, of which the lowest in energy and the most prominent are 13 at 1.5 eV, 15 at 2.0 eV, 4.0 at 3.2 eV and 1.6 at 7.4 eV.", "Light of 589 nm lies above the direct gap, so the index there is the real part of a complex one, which we haven't tested and which can change fast with the wavelength. The mean index doesn't rise from 656 nm to 486, where it is 3.69 and 1.05, so it has no Abbe number.", "Sunlight (AM1.5G) offers 35.1 mA/cm² above the band gap of 1.34 eV, of which a film 500 nm thick on a mirror, with no reflection at its front, absorbs 35.1. With only the radiative loss of a perfect absorber with that gap, a film's efficiency would be 33.6%.", "The remaining notes are on the crystal's structure and ground state.", "The magnetic order is undecided, since the lowest states are too close to rank with confidence.", "Without a U, the gap in r²SCAN of a compound with moments on an open d shell can be several times too narrow."]}, "run_times": {"this_property": ["HSE06 single point with band energies (10 atoms, 81 k-points, bands at 4 k-points, spin-polarised): 27 s on 16 vCPUs (Intel Xeon).", "r²SCAN single point with independent-particle optics (10 atoms, 8×8×8 k-mesh, 64 bands, k·p interpolation between the k-points, spin-polarised): 32 s on 16 vCPUs (Intel Xeon).", "r²SCAN single point with independent-particle optics (10 atoms, 8×8×8 k-mesh, 1 k-point for the optics, 13 empty bands, spin-polarised): 34 s on 16 vCPUs (Intel Xeon).", "Together these used 25 vCPU-minutes."]}}